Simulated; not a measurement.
{"material": "amorphous Ga₀.₇Hf₀.₃O₁.₆₅ on GaN", "family": "amorphous insulators on GaN and silicon carbide", "design": {"channel": "GaN", "host": "Ga", "guest": "Hf", "share": 0.3, "nitrogen": 0}, "what": "one cell of amorphous Ga₀.₇Hf₀.₃O₁.₆₅", "formula": "Ga30Hf13O71", "method": "Quenched from the melt with the learned potential PET-MAD, which also gave the vibrations, and relaxed with its cell in r²SCAN (our DFT code). The gap with vibrations is from one snapshot, so its difference from the gap at rest is noisy. A gap is at Γ. It passes over one filled level for every 20 anions, and up to as many empty ones that are spread over fewer than ten atoms. The optical permittivity is from r²SCAN in VASP.", "check_against_measurements": {"summary": "Barriers for holes were compared with 18 photoemission values from three groups, mostly of simple oxides on GaN. A change of insulator within one group's values was 0.63 eV off, against 1.03 eV for predicting no change, but among the metal oxides alone it was hardly better than predicting no change. Barriers for electrons failed the same check (1.6 eV off, no better than no change), and oxynitrides, the interface's own dipole and the other properties are unchecked.", "properties": {"barrier for holes": {"bar": "missed, with an error in a change of 0.63 eV, where 0.5 was allowed and predicting no change gives 1.03", "least_change_taken_as_resolved": "0.65 eV"}}, "failed": {"barrier for electrons": "an error in a change of 1.63 eV, against a bar of 0.50 and 1.60 for predicting no change"}}, "known_limit": "Against 12 measured cases on GaN and SiC, ten of this method's conduction edges were within about 0.8 eV, as often high as low. MgO's was about 3 eV too low, and that of an oxide of Al and Ti 1.5 eV too high. So a change in the barrier for electrons between insulators was no better than predicting none.", "caveats": ["By our own rule, a cell is partly crystallised if its cations' strongest Bragg peak is over half a perfect crystal's. Glassy ones have 0.15 to 0.4 of it, and some lie between.", "The hybrid's gaps of these glasses can miss those of real films by about 2 eV either way. Silica's is 9.9 eV against a measured 8.9 (Afanas'ev and Stesmans, 2000), and MgO's barriers on GaN are 2.3 eV for holes and 0.1 for electrons, against a measured 1.2 and 2.8 (Supardan and colleagues, 2019)."], "quench_ps": 14.7, "partly_crystallised": false, "density_g_cm3": 6.143, "optical_permittivity_zz": 3.49, "gap_ev": {"r2scan": 3.481, "hse06": 4.631, "dielectric_dependent_pbe0": 5.742, "dielectric_dependent_pbe0_with_vibrations": 5.502}, "cations": {"Ga": {"anions_around": 4.4, "median_bond_angstrom": 1.881}, "Hf": {"anions_around": 6.308, "median_bond_angstrom": 2.089}}, "largest_force_left_ev_angstrom": 0.048, "structure_from_learned_potential": {"lattice_angstrom": [[11.435, 0.0, 0.0], [0.0, 11.435, 0.0], [0.0, 0.0, 11.435]], "sites_fractional": [["O", 0.146, 0.2324, 0.3674], ["O", 0.8495, 0.7074, 0.0207], ["O", 0.8044, 0.5245, 0.8338], ["Ga", 0.4606, 0.1797, 0.5777], ["O", 0.2117, 0.0495, 0.7883], ["Hf", 0.2232, 0.0698, 0.4377], ["Ga", 0.8654, 0.0107, 0.4855], ["O", 0.7102, 0.7001, 0.4874], ["Hf", 0.5157, 0.794, 0.989], ["Hf", 0.1302, 0.2043, 0.1021], ["O", 0.2385, 0.0592, 0.0501], ["O", 0.8447, 0.0626, 0.3227], ["O", 0.8707, 0.2105, 0.5026], ["O", 0.7067, 0.1739, 0.1198], ["O", 0.326, 0.713, 0.286], ["Hf", 0.9918, 0.9286, 0.2488], ["Ga", 0.564, 0.1729, 0.0336], ["Hf", 0.0947, 0.81, 0.4912], ["O", 0.9766, 0.4045, 0.3971], ["Ga", 0.7694, 0.7875, 0.1334], ["O", 0.5208, 0.6233, 0.3018], ["Ga", 0.7573, 0.9695, 0.9407], ["Ga", 0.8507, 0.7216, 0.3987], ["Ga", 0.2189, 0.3049, 0.6184], ["O", 0.0158, 0.5844, 0.1769], ["O", 0.3359, 0.7805, 0.6822], ["O", 0.0418, 0.0418, 0.4202], ["O", 0.6035, 0.3791, 0.8506], ["Ga", 0.5384, 0.4638, 0.5854], ["O", 0.2579, 0.3072, 0.1674], ["O", 0.0008, 0.661, 0.411], ["O", 0.8473, 0.8179, 0.2677], ["Ga", 0.1512, 0.1905, 0.8131], ["O", 0.9438, 0.5369, 0.6304], ["O", 0.4117, 0.5673, 0.5216], ["O", 0.4221, 0.9308, 0.9009], ["Hf", 0.4396, 0.2957, 0.8185], ["O", 0.0827, 0.2339, 0.9461], ["Ga", 0.2242, 0.3717, 0.3377], ["O", 0.2666, 0.3021, 0.7715], ["O", 0.6999, 0.3938, 0.6207], ["Ga", 0.7235, 0.0433, 0.2151], ["O", 0.6437, 0.0811, 0.9115], ["O", 0.1686, 0.8355, 0.9025], ["O", 0.4169, 0.8788, 0.1255], ["Hf", 0.9171, 0.4678, 0.2392], ["Ga", 0.2986, 0.5719, 0.9323], ["Ga", 0.9213, 0.1973, 0.6629], ["Ga", 0.3707, 0.5658, 0.361], ["O", 0.7819, 0.3205, 0.3021], ["O", 0.198, 0.4185, 0.515], ["O", 0.0017, 0.3116, 0.1889], ["Ga", 0.6511, 0.5867, 0.3803], ["O", 0.5984, 0.1799, 0.4718], ["Ga", 0.9945, 0.7954, 0.963], ["Ga", 0.4191, 0.3071, 0.1925], ["O", 0.0451, 0.8266, 0.1116], ["O", 0.4564, 0.3358, 0.6329], ["O", 0.2412, 0.9103, 0.5145], ["O", 0.4225, 0.6757, 0.9084], ["O", 0.0774, 0.2302, 0.669], ["O", 0.7989, 0.4476, 0.0954], ["O", 0.9054, 0.9223, 0.886], ["O", 0.8099, 0.7769, 0.6957], ["Ga", 0.885, 0.6313, 0.7416], ["Ga", 0.5338, 0.5332, 0.8767], ["O", 0.5496, 0.8868, 0.674], ["O", 0.7934, 0.5852, 0.3083], ["O", 0.3879, 0.3958, 0.3288], ["O", 0.468, 0.1474, 0.1717], ["O", 0.9214, 0.8572, 0.4721], ["Hf", 0.4831, 0.7973, 0.2747], ["O", 0.2987, 0.1928, 0.5392], ["Ga", 0.5772, 0.0052, 0.4381], ["O", 0.891, 0.0368, 0.6478], ["Hf", 0.0578, 0.5264, 0.5062], ["O", 0.155, 0.6683, 0.5755], ["O", 0.598, 0.971, 0.2832], ["Hf", 0.1585, 0.6784, 0.204], ["O", 0.2243, 0.6218, 0.0591], ["O", 0.6461, 0.8596, 0.8972], ["O", 0.5529, 0.3509, 0.1136], ["Hf", 0.1667, 0.7471, 0.7521], ["O", 0.6094, 0.4442, 0.4356], ["Ga", 0.5376, 0.9961, 0.8042], ["O", 0.4316, 0.1922, 0.9501], ["O", 0.6221, 0.617, 0.9773], ["Ga", 0.9176, 0.8998, 0.7256], ["O", 0.7916, 0.9498, 0.0982], ["Ga", 0.6792, 0.82, 0.599], ["O", 0.0286, 0.0911, 0.1928], ["O", 0.1195, 0.8321, 0.3145], ["O", 0.0065, 0.6932, 0.8326], ["O", 0.4979, 0.8335, 0.4455], ["O", 0.3984, 0.4472, 0.916], ["Ga", 0.7726, 0.5677, 0.9874], ["Ga", 0.7464, 0.3787, 0.7746], ["Ga", 0.3727, 0.6237, 0.6694], ["Ga", 0.4023, 0.8807, 0.5717], ["O", 0.7113, 0.957, 0.5133], ["Ga", 0.2628, 0.9702, 0.9129], ["O", 0.0582, 0.8564, 0.6648], ["O", 0.6121, 0.7727, 0.1459], ["Hf", 0.7175, 0.3033, 0.4696], ["O", 0.5212, 0.5689, 0.7142], ["O", 0.8418, 0.2565, 0.7815], ["O", 0.2008, 0.5351, 0.3246], ["Hf", 0.9738, 0.2118, 0.3368], ["Ga", 0.3602, 0.0291, 0.1528], ["O", 0.2926, 0.0317, 0.2941], ["O", 0.4349, 0.032, 0.5095], ["Ga", 0.7033, 0.3325, 0.1594], ["O", 0.4938, 0.136, 0.7308], ["O", 0.2472, 0.5855, 0.7758]]}, "structure_after_r2scan": {"lattice_angstrom": [[11.351, 0.074, 0.25], [0.074, 11.46, -0.289], [0.25, -0.289, 11.544]], "sites_fractional": [["O", 0.1404, 0.2318, 0.3724], ["O", 0.8515, 0.7002, 0.0228], ["O", 0.7958, 0.5333, 0.8304], ["Ga", 0.4605, 0.1845, 0.5806], ["O", 0.2454, 0.0377, 0.785], ["Hf", 0.2164, 0.0759, 0.4435], ["Ga", 0.8654, 0.0124, 0.4836], ["O", 0.7119, 0.7028, 0.4874], ["Hf", 0.5211, 0.7881, 0.9967], ["Hf", 0.1327, 0.1962, 0.0963], ["O", 0.2428, 0.0486, 0.0556], ["O", 0.8407, 0.0643, 0.3229], ["O", 0.8735, 0.2162, 0.5029], ["O", 0.7084, 0.1682, 0.1155], ["O", 0.3236, 0.7049, 0.3068], ["Hf", 0.9901, 0.9294, 0.2433], ["Ga", 0.5639, 0.1711, 0.0301], ["Hf", 0.0941, 0.8146, 0.4855], ["O", 0.9734, 0.4094, 0.3869], ["Ga", 0.7705, 0.788, 0.1369], ["O", 0.5222, 0.6174, 0.3077], ["Ga", 0.7543, 0.9642, 0.9461], ["Ga", 0.854, 0.7227, 0.394], ["Ga", 0.2167, 0.3101, 0.6236], ["O", 0.0293, 0.5701, 0.1687], ["O", 0.3311, 0.7872, 0.6781], ["O", 0.0356, 0.0404, 0.4203], ["O", 0.6011, 0.3821, 0.8467], ["Ga", 0.5392, 0.463, 0.5871], ["O", 0.2575, 0.2988, 0.1724], ["O", 0.0091, 0.6624, 0.3958], ["O", 0.8463, 0.819, 0.2701], ["Ga", 0.1618, 0.1708, 0.8027], ["O", 0.9299, 0.5497, 0.6172], ["O", 0.4126, 0.5651, 0.5299], ["O", 0.432, 0.9315, 0.9141], ["Hf", 0.4355, 0.3016, 0.823], ["O", 0.0876, 0.2048, 0.9404], ["Ga", 0.2246, 0.364, 0.3419], ["O", 0.2617, 0.2977, 0.7732], ["O", 0.6994, 0.3897, 0.6187], ["Ga", 0.719, 0.0475, 0.2176], ["O", 0.6418, 0.0726, 0.9077], ["O", 0.1642, 0.8358, 0.8966], ["O", 0.4137, 0.8672, 0.1365], ["Hf", 0.9198, 0.4648, 0.2292], ["Ga", 0.2955, 0.5911, 0.9297], ["Ga", 0.9264, 0.199, 0.6586], ["Ga", 0.3741, 0.5597, 0.3724], ["O", 0.7837, 0.3152, 0.2969], ["O", 0.1852, 0.4176, 0.5239], ["O", 0.0023, 0.3052, 0.1823], ["Ga", 0.6531, 0.5871, 0.3837], ["O", 0.5986, 0.1803, 0.4715], ["Ga", 0.9899, 0.8007, 0.9549], ["Ga", 0.4192, 0.2996, 0.1922], ["O", 0.0297, 0.8411, 0.0997], ["O", 0.4543, 0.3409, 0.6395], ["O", 0.2389, 0.9144, 0.5093], ["O", 0.4264, 0.6833, 0.8973], ["O", 0.0885, 0.2037, 0.6609], ["O", 0.7989, 0.4446, 0.0918], ["O", 0.9046, 0.9271, 0.8821], ["O", 0.8046, 0.7864, 0.695], ["Ga", 0.8719, 0.6405, 0.7382], ["Ga", 0.5325, 0.5367, 0.8735], ["O", 0.5467, 0.889, 0.6801], ["O", 0.7969, 0.5851, 0.3054], ["O", 0.3891, 0.3891, 0.3327], ["O", 0.4681, 0.1395, 0.1653], ["O", 0.9193, 0.8556, 0.4764], ["Hf", 0.48, 0.7906, 0.2811], ["O", 0.303, 0.2029, 0.5321], ["Ga", 0.578, 0.0036, 0.4411], ["O", 0.8825, 0.0429, 0.6469], ["Hf", 0.0533, 0.53, 0.4972], ["O", 0.1473, 0.6742, 0.5684], ["O", 0.5943, 0.9734, 0.2856], ["Hf", 0.1625, 0.6667, 0.2217], ["O", 0.2389, 0.64, 0.0698], ["O", 0.6598, 0.8408, 0.9161], ["O", 0.5556, 0.3426, 0.1139], ["Hf", 0.158, 0.7499, 0.741], ["O", 0.6152, 0.4454, 0.4375], ["Ga", 0.5272, 0.0051, 0.8032], ["O", 0.4324, 0.2028, 0.9522], ["O", 0.6125, 0.6096, 0.9879], ["Ga", 0.9119, 0.9087, 0.7211], ["O", 0.7882, 0.9472, 0.1009], ["Ga", 0.6787, 0.8259, 0.5988], ["O", 0.0335, 0.091, 0.1951], ["O", 0.1178, 0.8317, 0.3047], ["O", 0.9987, 0.6978, 0.8215], ["O", 0.4997, 0.8335, 0.4483], ["O", 0.3902, 0.4586, 0.9121], ["Ga", 0.7676, 0.5658, 0.99], ["Ga", 0.7464, 0.3852, 0.7685], ["Ga", 0.3843, 0.6349, 0.6795], ["Ga", 0.396, 0.8864, 0.5728], ["O", 0.7103, 0.959, 0.5139], ["Ga", 0.2685, 0.9605, 0.9148], ["O", 0.0582, 0.8685, 0.6613], ["O", 0.6132, 0.7656, 0.1549], ["Hf", 0.7189, 0.3011, 0.4656], ["O", 0.5309, 0.574, 0.7137], ["O", 0.8568, 0.2765, 0.779], ["O", 0.2018, 0.5264, 0.3335], ["Hf", 0.9712, 0.2132, 0.3316], ["Ga", 0.3606, 0.0203, 0.1576], ["O", 0.2961, 0.0351, 0.3022], ["O", 0.4358, 0.0327, 0.5207], ["Ga", 0.7075, 0.3278, 0.1563], ["O", 0.4959, 0.1431, 0.7313], ["O", 0.2483, 0.5963, 0.775]]}, "run_times": ["r²SCAN and HSE06 on the channel's crystal in our DFT code (4 atoms): 11 s on 16 vCPUs (Intel Xeon).", "melt, quench and vibrations of the glass with PET-MAD, 6 runs (114 atoms): 2,426 to 3,129 s each on 4 vCPUs (AMD EPYC).", "r²SCAN relaxation of the glass in our DFT code, 6 runs (114 atoms): 169 to 341 s each on 16 vCPUs (AMD EPYC, Intel Xeon).", "levels of the glass in our DFT code, once with HSE06 and twice with dielectric-dependent PBE0, 6 runs (114 atoms): 512 to 925 s each on 16 vCPUs (AMD EPYC, Intel Xeon).", "melt and quench of the insulator on the channel with PET-MAD, 10 runs (299 atoms): 1,456 to 3,195 s each on 16 vCPUs (AMD EPYC).", "r²SCAN relaxation of the stack in our DFT code, 10 runs (389 atoms): 411 to 1,164 s each on 16 vCPUs (AMD EPYC, Intel Xeon)."]}